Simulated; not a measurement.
{"material": "amorphous SiO₂/largely crystalline HfO₂ with an oxide layer of 50% Ce and 50% Ti", "family": "dipole layers between amorphous silica and largely crystalline hafnia", "design": {"dopant": "Ti", "codopant": "Ce", "share": 50}, "added_cations_1e14_per_cm2": {"Ce": 3.63, "Ti": 3.63}, "method": "Learned potentials made this structure. NEP89 quenched the two films, and PET-MAD relaxed them, and then, with every mass set to 25 u, melted the middle of the stack at 5000 K, held it at 3200 K for 4.5 ps, cooled it to 1400 K in 9 ps and then to 100 K, and relaxed it. r²SCAN at 500 eV (PAW, Γ point, dipole correction) then relaxed it for up to 12 steps, towards 0.12 eV/Å. Atoms tagged 0 stayed where the potentials put them, and those tagged 2 moved as one body. The undoped stacks' and crystalline oxides' values were calculated beforehand in the DFT code, with the same PAW files. A threshold shift is the vacuum step of a blank, which is the same stack with a layer of HfO₂, less this stack's.", "check_against_measurements": "This method missed its check: for six elements, differences between mean shifts were 0.32 V off, where 0.25 was allowed and predicting no change gives 0.44. That supports a large change's direction, and not its size. The other quantities are unchecked. No measured shift was compared for Ce. Measured with Ti alone, in other stacks: about +0.25 V for 1 nm of its oxide (Maeng et al., Applied Physics Letters 96, 082905, 2010).", "limits": "There is no silicon channel, gate metal or fixed charge, and the layer was put at the interface by hand. The potentials have no explicit long-range electrostatics. PET-MAD's energies favour large dipoles more than r²SCAN's do, so it probably exaggerates differences between layers. The slab's free faces can set its gap. The melt's height is fixed by an assumed volume for each oxide, which the added thickness mostly repeats.", "note": "This is one small glass. Its step scatters from glass to glass by 0.6 to 1.2 V, depending on the layer, so only the mean of many is a prediction. A state's shares are as the DFT code divides it among the atoms, and another division would give other shares.", "zero_of_the_shifts": "The blank only adds HfO₂ to HfO₂, which should shift nothing, yet its vacuum step lies 0.26 ± 0.05 V from that of the stack with no layer, for an unknown cause. So the zero of these shifts is unsure by about that much, and those from the blank were mostly more negative than the measured ones.", "threshold_shift_of_all_cells_V": {"mean": -0.348, "standard_error": 0.055, "cells": 124, "mean_from_the_stack_with_no_layer": -0.085}, "left_out_of_the_mean_because": "the gap was under 0.2 eV", "r2SCAN": {"vacuum_step_hafnia_less_silica_eV": -2.15, "slab_gap_eV": 0.023, "highest_filled_state_shares": {"Si": 0.04, "O": 0.94, "Hf": 0.0, "Ce": 0.02, "Ti": 0.0}, "lowest_empty_state_shares": {"Si": 0.0, "O": 0.06, "Hf": 0.0, "Ce": 0.93, "Ti": 0.0}, "threshold_shift_V": 0.777, "largest_force_left_eV_per_angstrom": 0.078, "dopants": {"Ce": {"effective_coordination_number": 5.11, "oxygen_bond_angstrom": 2.242, "share_of_its_oxygens_on_Si": 0.5, "share_of_its_oxygens_on_Hf": 0.39}, "Ti": {"effective_coordination_number": 4.73, "oxygen_bond_angstrom": 1.892, "share_of_its_oxygens_on_Si": 0.18, "share_of_its_oxygens_on_Hf": 0.59}}, "Si_O_Si_bridges": 42, "oxygens_on_one_Si": 12, "O_O_bonds": 0}, "structure_from_the_learned_potentials": {"cell_angstrom": [10.5, 10.5, 29.0], "elements": "Si Si Si O Si O Si O O O O Si Si Si Si O O Si O Si Si O O Si O Si O O Si O O Si O Si O Si Si O Si Si Si O O O O O O O O Si O O O O Si O O O O O O O O O O O O O O O O O O Hf Hf O O O O O O O O O Hf O O O O O O O O Hf O O O Hf O Hf O O Hf O Hf Hf Hf O O O Hf O O Hf Hf O O Hf O O Hf Hf O O O Hf Hf O O Hf Hf O Hf O O O O Hf Hf O O Hf O O O Ce Ti Ce O O Ti O O O O Ce O O O O Ti O O O Ti O O Ce", "tags": "101111000111011101011101101001101000010001110000010101001001000001010111211112112111222122212111221211221122222222112222112121111211212112121221111111111111111111111111", "positions_angstrom": [[3.141, 6.622, 11.29], [4.583, 10.281, 6.067], [6.062, 6.835, 11.378], [0.434, 4.434, 11.144], [0.867, 8.718, 11.475], [8.454, 3.965, 10.006], [7.96, 3.932, 8.453], [3.571, 0.845, 5.309], [2.392, 4.998, 7.571], [3.213, 2.166, 15.363], [6.038, 6.677, 9.738], [8.492, 8.638, 12.542], [2.43, 1.911, 5.826], [4.802, 2.094, 15.009], [1.712, 1.154, 11.071], [2.699, 0.915, 9.814], [4.439, 0.126, 7.67], [0.291, 4.753, 14.937], [9.932, 1.533, 7.325], [9.347, 4.867, 11.026], [9.07, 0.986, 11.191], [4.525, 7.347, 11.71], [4.771, 2.489, 8.848], [1.672, 4.07, 12.148], [6.136, 5.598, 12.465], [3.667, 1.329, 8.472], [3.066, 6.603, 9.686], [2.744, 3.464, 5.398], [8.448, 7.494, 6.624], [8.112, 8.538, 14.109], [5.105, 0.842, 13.969], [3.612, 7.319, 6.354], [2.91, 5.11, 11.841], [7.721, 10.218, 5.885], [0.664, 5.128, 5.705], [2.115, 6.365, 8.402], [6.062, 6.389, 8.092], [8.293, 2.088, 12.05], [2.249, 4.91, 5.946], [8.604, 1.15, 8.179], [9.87, 1.815, 5.721], [2.154, 2.505, 11.925], [0.209, 8.574, 10.015], [9.178, 6.415, 10.416], [9.361, 3.34, 5.384], [0.924, 1.578, 5.257], [7.606, 2.42, 7.994], [9.434, 7.773, 7.902], [8.337, 8.736, 5.583], [10.013, 7.26, 9.304], [4.711, 6.505, 7.232], [1.599, 10.131, 11.797], [7.852, 10.403, 7.498], [8.668, 10.125, 11.971], [9.651, 4.77, 6.128], [9.295, 4.494, 7.7], [0.643, 6.207, 8.94], [6.132, 10.405, 5.54], [3.072, 6.178, 5.298], [5.513, 3.441, 14.366], [4.128, 8.732, 5.768], [7.008, 7.414, 7.318], [8.808, 6.131, 5.793], [6.715, 4.896, 8.082], [2.352, 7.602, 7.364], [1.947, 7.575, 11.922], [8.712, 0.802, 5.142], [10.152, 8.274, 12.537], [2.51, 1.845, 7.453], [8.609, 0.726, 9.698], [7.271, 7.906, 11.74], [8.775, 4.739, 12.516], [8.633, 1.678, 23.785], [3.038, 6.917, 19.71], [8.431, 0.102, 19.741], [10.22, 8.817, 16.395], [4.854, 8.855, 16.501], [8.603, 3.429, 21.83], [4.484, 5.209, 20.102], [9.652, 3.596, 14.924], [0.948, 8.664, 23.858], [4.516, 8.559, 20.14], [8.022, 0.828, 14.962], [9.811, 3.314, 18.345], [4.757, 5.166, 22.314], [8.636, 8.67, 23.794], [8.6, 10.417, 21.838], [4.497, 3.394, 18.24], [5.877, 3.42, 22.018], [3.387, 1.671, 23.797], [8.606, 6.928, 21.829], [4.47, 1.734, 20.175], [0.633, 6.923, 22.029], [3.127, 3.362, 19.735], [1.983, 5.119, 19.891], [7.152, 5.22, 19.945], [3.389, 8.661, 23.785], [7.347, 6.919, 23.411], [7.186, 1.733, 20.046], [10.013, 5.174, 22.316], [1.742, 3.22, 18.237], [0.263, 1.431, 16.518], [7.342, 3.424, 23.411], [3.354, 6.9, 21.837], [8.316, 6.864, 19.7], [3.267, 10.497, 19.677], [10.013, 8.669, 22.327], [3.348, 10.423, 21.84], [3.348, 3.411, 21.831], [3.387, 5.157, 23.791], [10.014, 1.672, 22.323], [0.946, 1.672, 23.853], [0.944, 5.172, 23.849], [7.344, 10.421, 23.419], [5.712, 8.588, 18.398], [9.719, 5.219, 20.123], [0.625, 3.422, 22.032], [2.098, 10.418, 23.428], [6.198, 8.667, 23.842], [0.626, 10.419, 22.045], [8.337, 3.478, 19.722], [5.69, 5.096, 18.377], [6.192, 5.17, 23.84], [9.785, 8.481, 20.146], [8.634, 5.178, 23.781], [0.595, 5.004, 18.359], [5.874, 1.829, 18.364], [7.337, 8.817, 19.61], [7.776, 0.794, 17.886], [2.096, 6.914, 23.421], [0.392, 8.473, 18.461], [1.624, 6.884, 18.171], [4.756, 1.671, 22.32], [10.11, 10.446, 18.481], [6.194, 1.677, 23.844], [9.769, 1.716, 20.204], [6.935, 6.809, 17.952], [4.765, 8.665, 22.318], [9.072, 0.183, 16.504], [5.872, 10.421, 22.034], [1.864, 10.064, 15.007], [2.097, 3.418, 23.419], [5.879, 6.916, 22.02], [7.028, 3.561, 18.098], [2.335, 0.406, 17.807], [8.366, 7.124, 16.011], [2.013, 0.979, 16.112], [1.096, 8.138, 14.619], [0.922, 4.844, 16.396], [5.028, 5.38, 16.241], [5.831, 5.397, 14.349], [5.004, 10.463, 18.534], [4.37, 6.94, 18.137], [0.114, 1.406, 10.951], [2.74, 7.081, 15.22], [6.229, 9.875, 14.953], [5.591, 1.524, 16.327], [1.897, 1.568, 20.024], [10.204, 6.325, 14.775], [7.521, 9.087, 16.63], [0.56, 1.809, 18.663], [9.574, 6.785, 18.058], [1.289, 4.403, 13.695], [2.018, 8.83, 19.676], [4.32, 7.097, 16.079], [5.538, 7.257, 14.649], [7.479, 5.312, 14.977], [7.998, 3.163, 13.785]]}, "structure_after_r2SCAN": {"cell_angstrom": [10.5, 10.5, 29.0], "elements": "Si Si Si O Si O Si O O O O Si Si Si Si O O Si O Si Si O O Si O Si O O Si O O Si O Si O Si Si O Si Si Si O O O O O O O O Si O O O O Si O O O O O O O O O O O O O O O O O O Hf Hf O O O O O O O O O Hf O O O O O O O O Hf O O O Hf O Hf O O Hf O Hf Hf Hf O O O Hf O O Hf Hf O O Hf O O Hf Hf O O O Hf Hf O O Hf Hf O Hf O O O O Hf Hf O O Hf O O O Ce Ti Ce O O Ti O O O O Ce O O O O Ti O O O Ti O O Ce", "tags": "101111000111011101011101101001101000010001110000010101001001000001010111211112112111222122212111221211221122222222112222112121111211212112121221111111111111111111111111", "positions_angstrom": [[3.175, 6.637, 11.256], [4.583, 10.281, 6.067], [6.089, 6.923, 11.326], [0.464, 4.439, 11.076], [0.918, 8.74, 11.389], [8.458, 4.008, 10.005], [7.96, 3.932, 8.453], [3.571, 0.845, 5.309], [2.392, 4.998, 7.571], [3.351, 2.366, 15.214], [6.053, 6.728, 9.711], [8.532, 8.712, 12.466], [2.43, 1.911, 5.826], [4.93, 2.288, 14.864], [1.756, 1.161, 11.055], [2.735, 0.897, 9.811], [4.439, 0.126, 7.67], [0.374, 4.93, 14.855], [9.932, 1.533, 7.325], [9.385, 4.909, 10.991], [9.111, 1.053, 11.168], [4.542, 7.395, 11.674], [4.771, 2.489, 8.848], [1.701, 4.096, 12.084], [6.229, 5.696, 12.392], [3.667, 1.329, 8.472], [3.087, 6.62, 9.661], [2.744, 3.464, 5.398], [8.448, 7.494, 6.624], [8.204, 8.63, 14.043], [5.266, 1.067, 13.802], [3.612, 7.319, 6.354], [2.952, 5.125, 11.798], [7.721, 10.218, 5.885], [0.664, 5.128, 5.705], [2.115, 6.365, 8.402], [6.062, 6.389, 8.092], [8.449, 2.21, 12.037], [2.249, 4.91, 5.946], [8.604, 1.15, 8.179], [9.87, 1.815, 5.721], [2.169, 2.522, 11.9], [0.284, 8.606, 9.927], [9.204, 6.467, 10.412], [9.361, 3.34, 5.384], [0.924, 1.578, 5.257], [7.606, 2.42, 7.994], [9.434, 7.773, 7.902], [8.337, 8.736, 5.583], [10.041, 7.28, 9.283], [4.711, 6.505, 7.232], [1.647, 10.134, 11.792], [7.852, 10.403, 7.498], [8.667, 10.23, 11.99], [9.651, 4.77, 6.128], [9.295, 4.494, 7.7], [0.648, 6.2, 8.941], [6.132, 10.405, 5.54], [3.072, 6.178, 5.298], [5.632, 3.643, 14.269], [4.128, 8.732, 5.768], [7.008, 7.414, 7.318], [8.808, 6.131, 5.793], [6.715, 4.896, 8.082], [2.352, 7.602, 7.364], [1.962, 7.581, 11.874], [8.712, 0.802, 5.142], [10.175, 8.338, 12.422], [2.51, 1.845, 7.453], [8.603, 0.748, 9.702], [7.285, 8.02, 11.681], [8.865, 4.849, 12.505], [8.796, 1.929, 23.614], [3.21, 7.172, 19.547], [8.578, 0.355, 19.583], [10.348, 9.038, 16.232], [4.975, 9.09, 16.328], [8.766, 3.68, 21.66], [4.654, 5.454, 19.937], [9.682, 3.839, 14.979], [1.112, 8.915, 23.687], [4.687, 8.816, 19.971], [8.209, 1.01, 14.808], [9.978, 3.562, 18.182], [4.92, 5.417, 22.144], [8.8, 8.921, 23.623], [8.763, 10.668, 21.668], [4.658, 3.632, 18.069], [6.04, 3.671, 21.847], [3.55, 1.922, 23.626], [8.769, 7.179, 21.658], [4.636, 1.977, 20.0], [0.796, 7.174, 21.858], [3.289, 3.598, 19.565], [2.164, 5.36, 19.726], [7.319, 5.462, 19.781], [3.552, 8.912, 23.614], [7.51, 7.17, 23.24], [7.341, 1.98, 19.888], [10.176, 5.425, 22.145], [1.901, 3.451, 18.074], [0.41, 1.642, 16.368], [7.505, 3.675, 23.24], [3.517, 7.151, 21.666], [8.48, 7.11, 19.544], [3.443, 10.728, 19.51], [10.176, 8.92, 22.157], [3.511, 10.674, 21.669], [3.512, 3.662, 21.66], [3.55, 5.408, 23.62], [10.177, 1.923, 22.152], [1.109, 1.923, 23.682], [1.107, 5.423, 23.678], [7.508, 10.672, 23.248], [5.887, 8.837, 18.211], [9.885, 5.465, 19.957], [0.788, 3.673, 21.861], [2.261, 10.669, 23.257], [6.361, 8.918, 23.672], [0.79, 10.67, 21.874], [8.501, 3.723, 19.553], [5.842, 5.336, 18.226], [6.355, 5.422, 23.669], [9.964, 8.704, 19.99], [8.797, 5.429, 23.611], [0.767, 5.253, 18.217], [6.036, 2.072, 18.206], [7.512, 9.065, 19.433], [7.941, 1.053, 17.725], [2.26, 7.165, 23.251], [0.565, 8.72, 18.317], [1.793, 7.136, 18.024], [4.92, 1.922, 22.15], [10.255, 10.668, 18.329], [6.358, 1.928, 23.673], [9.931, 1.964, 20.033], [7.098, 7.042, 17.799], [4.928, 8.916, 22.147], [9.227, 0.389, 16.369], [6.035, 10.672, 21.863], [2.04, 10.248, 14.894], [2.26, 3.669, 23.249], [6.042, 7.167, 21.849], [7.19, 3.803, 17.933], [2.484, 0.594, 17.654], [8.501, 7.298, 15.909], [2.153, 1.173, 15.963], [1.176, 8.341, 14.468], [1.093, 5.099, 16.266], [5.129, 5.619, 16.117], [5.931, 5.596, 14.264], [5.182, 10.705, 18.363], [4.538, 7.199, 17.981], [0.166, 1.378, 10.88], [2.838, 7.297, 15.066], [6.357, 10.087, 14.816], [5.751, 1.719, 16.16], [2.064, 1.8, 19.851], [10.317, 6.502, 14.642], [7.617, 9.336, 16.513], [0.718, 2.052, 18.501], [9.74, 7.03, 17.903], [1.313, 4.441, 13.622], [2.184, 9.074, 19.531], [4.419, 7.332, 15.918], [5.611, 7.462, 14.486], [7.57, 5.533, 14.892], [8.086, 3.294, 13.766]]}, "run_times": ["melt and quench of 2 cells with the learned potential PET-MAD, 64 runs (168 atoms): 2,435 to 5,540 s each on 4 vCPUs (AMD EPYC, Intel Xeon).", "r²SCAN relaxation, 128 runs (168 atoms): 388 to 6,854 s each on 16 vCPUs (AMD EPYC, Intel Xeon).", "HSE06 single point, 3 runs (168 atoms): 588 to 840 s each on 16 vCPUs (AMD EPYC)."]}